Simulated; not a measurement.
{"formula": "PdSe", "space_group": "P4_2/mbc", "property": "point defect", "of": {"defect": "Ho on Pd's site", "site": ["Pd", "8g", 0.1128, 0.6128, 0.25]}, "method": {"name": "r²SCAN supercell at one k-point, searched from several starting structures in PBEsol, corrected for its size, and set against HSE06's band edges, with the 4f electrons of Ho held in the core, as many as Ho³⁺ has", "program": "VASP 6.6.1, with our DFT code for the band edges and the permittivity, and pydefect 0.10.1 for the correction", "known_error": "This sort of defect wasn't checked systematically, but donors' levels deeper than 0.1 eV were 0.4 eV from measured ones on average, and anion vacancies' 0.6 eV; any level at which the 4f shell of Ho gains or loses an electron is missing, and so is any charge that needs one; formation energies were 0.5 eV off for Schottky and Frenkel pairs, nearly all in halides, and a like calculation of neutral oxygen vacancies was 0.8 eV off."}, "notes": ["Only the nearest neighbours are listed, so longer bonds may be left out."], "caution": "Some of these results are doubtful; see the notes after them.", "structure": {"cell": {"a": 11.688, "c": 7.057}, "sites": [["Pd", "8g", 0.1128, 0.6128, 0.25], ["Pd", "8h", 0.0448, 0.1303, 0], ["Pd", "8h", 0.2314, 0.3578, 0], ["Se", "8g", 0.4036, 0.9036, 0.25], ["Se", "16i", 0.1103, 0.823, 0.2245]], "relaxed_in": "r²SCAN", "starting_structure": "a measured one from the Crystallography Open Database"}, "values": {"host_band_gap_eV": 0.92, "stable_charges": [1, 0], "further_charges_may_be_stable": true, "transition_levels": [{"charges": "+1/0", "above_valence_band_eV": 0.91, "below_conduction_band_eV": 0.01, "kind": "shallow donor"}], "formation_energy_with_fermi_level_at_valence_band_top_eV": {"+1": 0.19, "0": 1.09}, "formation_energy_with_fermi_level_in_mid_gap_eV": 0.65, "growth_for_these_energies": {"favours_the_defect": "most", "chemical_potentials_from_elements_at_0_K_eV": {"Ho": -4.57, "Pd": -0.17}, "in_equilibrium_with": ["solid Pd₁₇Se₁₅ from the Materials Project", "solid Ho₂Se₃ from the Materials Project"]}}, "ground_state": {"method": "r²SCAN", "program": "our DFT code", "energy_above_hull_meV_per_atom": 0, "magnetic_order": "none"}, "notes_on_the_results": {"notes": ["Charges from +1 to −1 were calculated, in a supercell of 96 atoms whose images lie 13.7 Å apart. There, at one mean-value k-point, away from Γ, VASP relaxed ten defect structures with PBEsol, and then, with r²SCAN, the best at each charge that the defect held. A relaxation stops, often at its first step in the second functional, once it is predicted to gain under 4 meV more in the first or 8 meV in the second, and that gain is counted. One that runs out of steps may have up to 50 meV left. The size correction (after Kumagai and Oba) uses a static permittivity of 20 to 21 by axis, from our DFT code's perturbation theory with r²SCAN. That functional gives this crystal a direct gap of only 0.50 eV, so the permittivity is a rough one, from a coarse k-mesh that avoids the points of high symmetry. Of three sites it is on the one that is lowest at a charge of +1, by 0.06 and 0.09 eV in PBEsol. Its other charges were started only there, and on another site its levels may differ.", "Aligned by the mean electrostatic potential, HSE06's valence-band top lies 0.42 eV below r²SCAN's, and its conduction-band bottom 0.14 eV above r²SCAN's, whose gap is 0.35 eV with the supercell's settings. Unless it is said below, a deep level stays put while those edges move, so its depth changes by that edge's shift.", "The level (+1/0) is shallow: no deeper state of its electron was found by a search that began in PBEsol, and a hydrogen-like model with a calculated band mass of 0.36 free-electron masses binds it by roughly 0.011 eV.", "At a charge of +1, it has 3 Pd at 2.73 to 3.32 Å and 4 Se at 2.73 to 2.81 Å, where Pd had 4 Se at 2.46 Å, and lies 1.1 Å off the site.", "The 4f electrons of Ho are held in the core, so any band edge, level or trapping that they would bring is left out. This method can miss carriers that trap themselves on low-spin Co in its oxides, so it may miss one on Pd here, and a shallow level may in truth be deep. At a charge of −1 the extra electrons spread widely from each of the search's usual starting structures that settled in PBEsol, whose conduction band lies too low. So three distorted starting structures were relaxed again at a k-point where that band lies 0.17 eV higher. None gave a settled structure with those electrons localised in the gap. A DX centre isn't ruled out.", "Another form of this crystal is 1 meV per atom lower, so this one may be unstable to a distortion that this supercell can't hold.", "The remaining notes are on the crystal's structure and ground state.", "In r²SCAN, a gap as narrow as this crystal's is often half the real one, or less."]}, "run_times": {"this_property": ["Our DFT code, r²SCAN single point (48 atoms, 12 k-points): 3.4 min on 4 vCPUs (AMD EPYC 7R43).", "Our DFT code, HSE06 single point with band energies (48 atoms, 4 k-points, bands at 6 k-points): 9.0 min on 32 vCPUs (AMD EPYC).", "Our DFT code, HSE06 single point (48 atoms, 4 k-points): 3.1 min on 32 vCPUs (AMD EPYC).", "Our DFT code, r²SCAN single point with band energies (48 atoms, 36 k-points, bands at 4 k-points): 2.7 min on 4 vCPUs (Intel Xeon Platinum 8259CL).", "Our DFT code, r²SCAN DFPT permittivity and Born charges with their ground state (48 atoms, 8 k-points): 33 min on 16 vCPUs (AMD EPYC).", "Our DFT code, r²SCAN DFPT Γ-point phonons with their ground state (48 atoms, 8 k-points): 13 min on one H100 GPU.", "pydefect, finite-size charge corrections, 9 runs: 2 to 3 s each on 4 vCPUs (AMD EPYC), summing to 24 s.", "Its runs, timed or not, include those on the perfect crystal, and any on an element, but not those behind its hull of competing phases."]}}